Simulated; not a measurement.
{"formula": "SrPdAu", "space_group": "C2/m", "property": "relaxed structure and formation energy", "method": {"name": "r²SCAN", "program": "our DFT code", "known_error": "On alloys and other crystals with few anions or none in our tests, it missed measured formation enthalpies by 0.05 eV per atom and volumes by 1.5% on average. Its competing phases and elements may have used any of our builds. Put on one zero, their energies agreed within 0.13 meV per atom in nine of ten, but about one magnetic run in fifty ended in another state."}, "notes": ["A learned potential took the relaxation's first steps, and DFT finished it. No distortion of lower symmetry was looked for, except any that an order of spins or orbitals brings, so the crystal may be unstable against one.", "The values with spin–orbit coupling rest on a further run, with no atom moved. All the others leave it out.", "The hull is built from a list of measured and predicted phases of these elements, in the same method. Most of those were relaxed by a learned potential and then loosely by DFT, which in a few left the potential's cell as it was.", "In our tests the cohesive energies of 22 transition metals missed by 0.4 eV per atom on average, and a compound carries its elements' errors in proportion.", "The states at the Fermi level are averaged over about 0.1 eV.", "The formation energy is relative to fcc Sr (ferromagnetic in r²SCAN, unlike the real metal; the moments lower that metal by about 8 meV per Sr atom), fcc Pd (ferromagnetic in r²SCAN, unlike the real metal; the moments lower that metal by about 10 meV per Pd atom) and fcc Au."], "structure": {"cell": {"a": 10.898, "b": 4.632, "c": 7.551, "beta": 132.49}, "sites": [["Sr", "4i", 0.0441, 0, 0.2932], ["Pd", "4i", 0.3418, 0, 0.2924], ["Au", "4i", 0.3317, 0, 0.8835]], "relaxed_in": "r²SCAN", "before_relaxation": {"source": "a calculated one from the Alexandria database", "space_group": "C2/m", "cell": {"a": 10.94, "b": 4.7, "c": 7.552, "beta": 132.04}, "sites": [["Sr", "4i", 0.0452, 0, 0.2947], ["Pd", "4i", 0.342, 0, 0.2926], ["Au", "4i", 0.3319, 0, 0.8865]]}}, "values": {"formation_energy_eV_per_atom": -0.669, "energy_above_hull_meV_per_atom": 58, "cohesive_energy_eV_per_atom": 3.78, "band_gap_eV": 0.0, "states_at_fermi_level_per_eV_per_atom": 0.35, "unenhanced_sommerfeld_coefficient_mJ_per_K2_per_mol_of_atoms": 0.82, "density_g_per_cm3": 9.24, "volume_Å3_per_atom": 23.42, "magnetic_order": "none", "formation_energy_with_spin_orbit_eV_per_atom": -0.664, "band_gap_with_spin_orbit_eV": 0.0, "states_at_fermi_level_with_spin_orbit_per_eV_per_atom": 0.36, "dimensions_of_bonding": 3, "is_polar": false, "nearest_neighbours_Å": {"Pd–Pd": 2.67, "Pd–Au": 2.7, "Sr–Pd": 3.2}, "neighbours": {"Sr": "6 Pd at 3.20 to 3.48 Å, 6 Au at 3.26 to 3.38 Å and 2 Sr at 3.84 Å", "Pd": "1 Pd at 2.67 Å, 3 Au (2 at 2.70 and 1 at 3.01 Å) and 6 Sr at 3.20 to 3.48 Å", "Au": "3 Pd (2 at 2.70 and 1 at 3.01 Å), 1 Au at 2.80 Å and 6 Sr at 3.26 to 3.38 Å"}, "lowest_mixture_of_other_formulas": [{"formula": "SrAu2", "space_group": "Imma", "share_of_atoms": 0.5, "formation_energy_eV_per_atom": -0.793, "structure_is_from": "the Materials Project"}, {"formula": "SrPd2", "space_group": "Fd-3m", "share_of_atoms": 0.5, "formation_energy_eV_per_atom": -0.661, "structure_is_from": "the Materials Project"}], "energy_above_that_mixture_meV_per_atom": 58}, "repeats": [{"of": "relaxation and ground state", "report": ["VASP relaxed SrPdAu again in r²SCAN, from our DFT code's structure but with its own starting spins, with VASP's own PAW files and energies of the elements. Our DFT code's values are in brackets.", "It has space group C2/m, with a = 10.888 Å (10.898 Å), b = 4.644 Å (4.632 Å), c = 7.549 Å (7.551 Å), β = 132.59° (132.49°), and no atom shifted by more than 0.004 Å within the cell.", "Formation energy: −0.673 eV per atom (−0.669).", "Volume: 23.42 Å³ per atom (23.42).", "Gap: 0.00 eV (0.00)."], "run_times": {"this_calculation": ["The learned potential PET-OMat, finite-difference Hessian to precondition DFT's relaxation, 2 runs (6 atoms): 9 to 12 s each on 4 vCPUs (Intel Xeon)."]}}], "notes_on_the_results": {"notes": ["Another structure of this formula, one from Alexandria in space group Imma, lies 37 meV per atom below the crystal. That structure has a formation energy of −0.706 eV per atom and 21.4 Å³ per atom, and is listed with 6 atoms in its primitive cell. On its own mesh of k-points, that structure's gap is zero in r²SCAN.", "No lower state came from starting with parallel spins."]}, "run_times": {"relaxation_and_ground_state": ["The learned potential PET-MAD, first guess at the structure, which DFT may not use (6 atoms): 20 s on 4 vCPUs (Intel Xeon).", "Our DFT code, r²SCAN single point, 5 runs (6 atoms): from 7 s (60 k-points, spin-polarised) to 33 s (648 k-points) on 4 vCPUs (Intel Xeon), summing to 99 s.", "Our DFT code, r²SCAN relaxation (6 atoms, 288 k-points, 6 steps): 15 s on 16 vCPUs (Intel Xeon).", "Our DFT code, r²SCAN single point with band energies (6 atoms, 320 k-points, bands at 404 k-points): 19 s on 16 vCPUs (Intel Xeon).", "Our DFT code, r²SCAN single point with density of states (6 atoms, 144 k-points, 1,152-point k-mesh for the density of states): 13 s on 16 vCPUs (Intel Xeon).", "Our DFT code, r²SCAN+SOC single point with density of states (6 atoms, 144 k-points, 1,152-point k-mesh for the density of states): 23 s on 16 vCPUs (Intel Xeon).", "Together these used 27 vCPU-minutes."]}}